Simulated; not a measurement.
{"material": "amorphous Zr₃₂Ge₅Te₆₃ oxide", "nominal_atomic_percent": {"Ge": 1.67, "O": 66.67, "Te": 21.0, "Zr": 10.67}, "how_its_cells_were_made": "The learned potential PET-MAD-S 1.6 cooled 6 melts of about 100 atoms (starting temperature 3500 to 4100 K) at 77 to 89 K/ps, with its pressure corrected to DFT's, to 45% of their starting temperature, and then to 300 K in a few ps. VASP, in r²SCAN+rVV10 without spin, then relaxed each glass's atoms and volume at 0 K. Springs kept the hot anions from pairing. So fast a quench leaves more disorder than a real glass has, and the composition may really crystallise or unmix.", "cell": "Number 1 of 6. One cell's values scatter about the glass's.", "atoms_in_the_cell": {"Ge": 2, "O": 68, "Te": 21, "Zr": 11}, "structure": {"method": "A learned potential's quench, last relaxed in r²SCAN+rVV10 by our DFT code.", "cubic_cell_side_angstrom": 11.792, "positions_angstrom": {"Ge": [[0.46, 10.14, 5.75], [9.32, 10.86, 5.07]], "O": [[0.35, 0.41, 3.42], [3.76, 5.11, 2.4], [2.77, 10.72, 6.61], [7.66, 9.35, 7.79], [5.81, 9.06, 9.83], [11.7, 6.64, 10.37], [1.74, 7.46, 0.12], [8.43, 5.84, 9.15], [7.65, 4.68, 1.31], [6.62, 7.05, 11.48], [1.87, 5.07, 7.33], [11.22, 5.64, 7.95], [9.55, 10.86, 6.82], [0.62, 6.68, 5.19], [9.42, 3.71, 11.15], [7.76, 7.47, 5.8], [4.85, 10.66, 5.09], [0.97, 11.43, 1.03], [8.47, 9.95, 10.31], [6.22, 7.12, 8.38], [8.36, 1.56, 7.11], [2.88, 7.75, 6.73], [9.84, 3.5, 8.68], [8.52, 1.32, 10.23], [7.96, 10.03, 4.49], [4.68, 2.68, 9.25], [4.85, 5.01, 0.08], [9.64, 6.37, 0.14], [0.49, 3.27, 2.76], [0.24, 5.1, 0.79], [9.51, 0.78, 4.66], [8.65, 6.56, 3.3], [4.12, 1.4, 5.77], [11.18, 1.34, 8.35], [3.44, 0.39, 10.63], [9.65, 2.99, 3.63], [10.83, 10.06, 4.62], [3.56, 9.85, 9.35], [6.05, 0.01, 9.9], [2.27, 1.55, 8.12], [3.97, 6.94, 10.34], [7.3, 11.51, 0.55], [1.64, 9.7, 4.54], [8.51, 8.68, 1.24], [10.05, 11.1, 2.13], [1.62, 2.4, 5.02], [0.14, 3.73, 9.85], [3.75, 2.62, 0.5], [3.95, 2.63, 3.32], [0.39, 0.05, 6.26], [10.46, 2.94, 5.97], [4.43, 5.64, 7.9], [5.24, 8.06, 4.73], [2.93, 7.48, 3.71], [10.46, 11.59, 11.07], [11.1, 9.28, 0.31], [6.49, 5.29, 4.41], [3.65, 5.27, 5.21], [1.98, 7.47, 8.97], [0.23, 7.42, 2.55], [0.77, 0.88, 10.38], [7.15, 4.78, 6.9], [8.28, 2.01, 1.13], [6.81, 11.33, 6.53], [11.22, 2.29, 0.47], [4.95, 9.26, 7.08], [5.95, 6.79, 2.16], [0.25, 8.93, 6.99]], "Te": [[4.73, 10.63, 10.63], [9.2, 3.64, 1.33], [6.65, 5.25, 8.6], [8.69, 2.44, 5.4], [7.62, 8.45, 9.49], [1.41, 6.33, 3.54], [8.12, 11.57, 7.89], [0.93, 0.22, 8.17], [4.88, 6.9, 0.36], [4.79, 3.7, 1.61], [11.57, 3.68, 7.88], [3.17, 2.2, 10.12], [0.89, 3.37, 0.94], [0.43, 10.87, 11.1], [11.77, 10.56, 2.56], [3.55, 4.38, 6.84], [1.93, 6.3, 10.46], [8.19, 5.85, 5.01], [4.5, 11.5, 6.81], [2.99, 1.35, 4.24], [7.07, 1.32, 11.39]], "Zr": [[4.85, 6.27, 3.85], [10.11, 5.28, 10.02], [11.43, 7.29, 0.58], [0.91, 7.02, 7.17], [7.93, 6.79, 1.41], [10.52, 1.96, 10.3], [9.01, 10.37, 0.45], [3.44, 9.04, 5.31], [4.16, 7.95, 8.47], [6.66, 9.19, 5.82], [11.47, 2.11, 4.19]]}}, "density": {"method": "The volume that VASP's r²SCAN+rVV10 gave after the learned potential's quench.", "known_error": "It was 4% from the measured density (root mean square) in 45 oxide glasses and dense films.", "g_per_cm3": 4.98}, "thermal_conductivity": {"method": "Calculated by the harmonic theory of Allen and Feldman, in r²SCAN+rVV10 without spin, by our plane-wave PAW DFT code. That relaxed the cell's atoms again at its volume, to 0.003 eV/Å, and found its force constants by perturbation theory, at 500 eV and Γ. They were interpolated to 4×4×4 wavevectors, with the long-ranged forces of the Born charges. A mode's diffusivity sums its couplings to the others by the heat flux, and we gave that sum's delta function a Gaussian's standard deviation of 0.97 meV, which is four spacings of the lower half of the modes. The modes have Bose–Einstein statistics, and the structure is frozen at every temperature. Anharmonicity, the long free paths of sound waves, any electrons' heat and a film's interfaces are left out.", "known_error": "It usually reads low, and it failed its check on films. For about 55 bulk oxide glasses at room temperature, it gave a median 0.8 of the measured value, and 0.65 to 1.1 for eight in ten. About a quarter of those were measured as diffusivities, which we multiplied by our own heat capacities. For 19 oxide and nitride films the median was 0.8 too, but that range was 0.5 to 1.6, and it predicted the changes between one laboratory's films no better than assuming none. In–Zn and In–Ga–Zn oxides read 0.45 to 0.75, and no oxide of Hf or Zr could be checked. Other temperatures are nearly unchecked, and the cold values can be much lower still, as Si₃N₄'s was at 100 K.", "cautions": ["Some of these results are doubtful; see the notes after them."], "at_300_k_w_per_m_k": 0.533, "along_x_y_and_z_at_300_k_w_per_m_k": [0.484, 0.523, 0.592], "by_temperature_w_per_m_k": {"100 K": 0.289, "150 K": 0.382, "200 K": 0.449, "250 K": 0.498, "300 K": 0.533, "400 K": 0.578, "500 K": 0.603, "600 K": 0.618}, "notes_on_the_results": {"cautions": ["In this cell, some interpolated modes away from Γ are imaginary, and are left out."]}}, "dielectric_response": {"method": "Perturbation theory in r²SCAN+rVV10 by our DFT code, on a shifted 2×2×2 mesh, with the ions' part from the harmonic modes at Γ. One soft mode can dominate that part in a cell.", "known_error": "These weren't themselves checked against measurements. In 356 oxide cells both constants were a median 2% above those of a method in VASP, whose static constant erred by about 25% against measured oxides. That one was 1.6 to 1.8 times too high for five of nine films with much La or Zr, and only 0.4 to 0.6 of the four highest measured constants, those of Nb₂O₅, SrTa₂O₆, LaLuO₃ and a bismuth borate.", "electronic_dielectric_constant": 4.06, "static_dielectric_constant": 63.5, "mean_born_charges_e": {"Ge": 3.67, "O": -2.2, "Te": 4.06, "Zr": 5.2}}, "run_times": ["r²SCAN+rVV10 relaxation, perturbation theory with a field and Allen–Feldman sums in our DFT code (102 atoms): 762 s on 16 vCPUs (AMD EPYC)."]}